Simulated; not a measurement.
{"formula": "CsCdAuS2", "space_group": "Cmme", "property": "Mössbauer parameters", "of": {"nucleus": "197Au"}, "method": {"name": "r²SCAN+rVV10", "program": "dft", "known_error": "Those of linear gold(I) were 11 to 38% too small, and those of square-planar gold(III) up to 1.9 mm/s off, most of all where the measured one is near zero."}, "notes": ["Spin–orbit coupling is left out, which can move the gradients at and beside Au. In our tests it moved some heavy elements' by next to nothing, and Bi's in Bi₂Se₃ by over half.", "The line was fitted to shifts from −1.47 to +2.45 mm/s, so one outside that range may be further off.", "The remaining notes are on the crystal's structure and ground state.", "The gap in r²SCAN+rVV10 is typically 20 to 30% too narrow, by our tests.", "With spin–orbit coupling a gap in r²SCAN+rVV10 is usually too narrow, so it needn't be nearer the real one than the gap without."], "values": {"sites": {"Au": {"isomer_shift_mm_per_s": null, "quadrupole_splitting_mm_per_s": -5.85, "Vzz_1e21_V_per_m2": -53.7, "asymmetry": 0.41, "Vzz_axis": "towards a neighbouring S"}}}, "structure": {"cell": {"a": 6.532, "b": 13.949, "c": 6.056}, "sites": [["Cs", "4g", 0, 0.25, 0.2713], ["Cd", "4a", 0.25, 0, 0], ["Au", "4d", 0, 0, 0.5], ["S", "8m", 0, 0.1103, 0.7869]], "relaxed_in": "r²SCAN+rVV10", "starting_structure": "a measured one from the Crystallography Open Database"}, "ground_state": {"method": "r²SCAN+rVV10", "program": "dft", "energy_above_hull_meV_per_atom": 0, "magnetic_order": "none"}, "notes_on_the_results": {"notes": ["The parameters are for atoms at rest. Velocities are for the γ ray of 77.3 keV. The splitting has the sign of eQVzz, for the ground level's tabulated quadrupole moment Q of +547 mb (Stone, IAEA, INDC(NDS)-0833, 2021).", "At Au the isomer shift comes out as +2.66 mm/s.", "By Löwdin's projections in the DFT code, Au's d orbitals hold 9.67 electrons, and dxy + dx²−y² − (dxz + dyz)/2 − dz² is +0.24, with z along the axis of Vzz. These counts move charge from anions to cations, so they compare only between sites with like neighbours, and to about 0.03 electron. A positive imbalance makes Vzz more positive, but uneven p orbitals, which aren't counted, often outweigh it.", "The isomer shift is against a source in Pt, from the density at the nucleus by a straight line that is fitted to the measured shifts of 12 sites. It misses those by nearly a fifth of their range, so the shift isn't given as a value."]}, "run_times": {"this_property": ["r²SCAN+rVV10 single point with electric field gradients (10 atoms, 144 k-points): 23 s on 4 vCPUs (Intel Xeon).", "r²SCAN+rVV10 single point (10 atoms, 144 k-points): 23 s on 4 vCPUs (AMD EPYC).", "Together these used 3.1 vCPU-minutes."]}}